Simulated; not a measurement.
{"formula": "Ag3BiSe3", "space_group": "R3c", "property": "effective masses", "method": {"name": "r²SCAN+rVV10 without spin–orbit coupling or phonons, as the bare bands' conductivity masses, averaged over each edge's carriers at 300 K", "program": "The DFT code and BoltzTraP2 26.3.1", "known_error": "Without spin–orbit coupling, masses in compounds of Tl, Pb, Bi, Po or At can be far off, and in our tests on two lead chalcogenides were about four times the measured ones or more."}, "notes": ["A carrier's mass is the harmonic mean over directions.", "The distance to the next band is the least at one k-point, among the states within 0.1 eV of the edge.", "Spin–orbit coupling on its heavy atoms can change the masses markedly.", "Coordinates of k are in the reciprocal axes of the conventional cell.", "The remaining notes are on the crystal's structure and ground state.", "r²SCAN+rVV10 puts Cu's and Ag's filled d levels too high, so such a compound's gap is typically 0.6 to 1.1 eV too narrow, and can close.", "With spin–orbit coupling a gap in r²SCAN+rVV10 is usually too narrow, so it needn't be nearer the real one than the gap without."], "structure": {"cell": {"a": 11.774, "c": 8.393}, "sites": [["Ag", "18b", 0.029, 0.3995, 0], ["Bi", "6a", 0, 0, 0.1716], ["Se", "18b", 0.2065, 0.4448, 0.6548]], "relaxed_in": "r²SCAN+rVV10", "starting_structure": "a calculated one, made by putting other elements into a structure from the Materials Project or the Crystallography Open Database and relaxing it with the learned potential PET-OMat"}, "values": {"electron_mass_mₑ": 0.4, "electron_masses_by_direction_mₑ": {"in the ab plane": 0.37, "along c": 0.49}, "electron_density_of_states_mass_mₑ": 1.4, "effective_density_of_conduction_states_at_300_K_per_cm3": 4.1e+19, "conduction_bottom_at": "near k = (0.51, 0, 0.09)", "distance_to_the_next_conduction_band_eV": 0.27, "hole_mass_mₑ": 0.37, "hole_masses_by_direction_mₑ": {"in the ab plane": 0.31, "along c": 0.62}, "hole_density_of_states_mass_mₑ": 0.38, "effective_density_of_valence_states_at_300_K_per_cm3": 5.8e+18, "valence_top_at": "Γ", "distance_to_the_next_valence_band_eV": 1.03}, "ground_state": {"method": "r²SCAN+rVV10", "program": "dft", "energy_above_hull_meV_per_atom": 46, "magnetic_order": "none"}, "run_times": {"this_property": ["r²SCAN+rVV10 single point with band energies, 6 runs (14 atoms, 80 k-points): from 12 s (bands at 27 k-points) to 2.2 min (bands at 320 k-points) on 16 vCPUs, summing to 6.1 min.", "r²SCAN+rVV10 single point with band energies (14 atoms, 80 k-points, bands at 1 k-point): 22 s on 4 vCPUs (Intel Xeon).", "BoltzTraP2, band interpolation and Boltzmann transport (14 atoms, 3 bands, 492 irreducible k-points): 12 s on 4 vCPUs (AMD EPYC).", "Together these used 99 vCPU-minutes."]}}